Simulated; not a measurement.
{"formula": "Hf2OsH2", "space_group": "I4/mmm", "property": "orbital make-up of the electronic states", "method": {"name": "r²SCAN, with Löwdin's projections of the states", "program": "our DFT code", "known_error": "In our tests on 61 crystals, our DFT code and VASP agreed within 0.05 eV on a centre and 1 point on a share nine times in ten, but another choice of orbitals often changes a share by 10 to 60% of itself, and typically moves a centre by 0.1 eV, or by 0.3 for an early metal's d and 0.7 for a metal's p."}, "notes": ["Our DFT code projects the states on free atoms' orbitals, made orthogonal by Löwdin's method, and our own script averages over energy, so counts and shares are approximate.", "A shell's centre is the mean energy of the middle 80% of its filled states, over all its element's atoms, and its marks are the means around their 10% and 90% points. Its count includes its share of the bonds, so a formally empty shell has one too.", "Energies are from the Fermi level, and states are counted down to −12 eV, or −17 for Hf 5d. A shell may have gaps between its marks, so its centre is a mean and needn't be a level. Weight in a distant band can pull a mark far out, and the centre too.", "Densities of states are of both spins, and are converged to about 5%, except beside narrow peaks and in dips. Those at the Fermi level are averaged over about 0.1 eV, so beside a steep edge they take in its tail.", "The rest of the states lies in shells that aren't named, such as most elements' outer s, or in no orbital, as between the atoms. Most metals' empty p shells aren't projected on, so their neighbours' counts and shares take in part of that weight.", "These states are calculated without spin–orbit coupling, which would split Hf 5d and Os 5d."], "structure": {"cell": {"a": 3.178, "c": 12.065}, "sites": [["Hf", "4e", 0, 0, 0.3618], ["Os", "2a", 0, 0, 0], ["H", "4d", 0, 0.5, 0.25]], "relaxed_in": "r²SCAN", "starting_structure": "a calculated one from the Alexandria database"}, "values": {"filled_shells": {"Hf 5d": {"electrons_per_atom": 3.0, "centre_eV": -3.4, "lower_mark_eV": -6.7, "upper_mark_eV": -0.8}, "Os 5d": {"electrons_per_atom": 6.9, "centre_eV": -3.0, "lower_mark_eV": -4.4, "upper_mark_eV": -1.8}, "H 1s": {"electrons_per_atom": 1.2, "centre_eV": -6.53, "lower_mark_eV": -9.1, "upper_mark_eV": -3.2}}, "states_at_the_fermi_level_per_eV_per_atom": 0.12, "mean_states_per_eV_per_atom_in_ranges_from_the_fermi_level": {"−1.5 to 0 eV": 0.27, "−0.3 to 0 eV": 0.14, "0 to 0.3 eV": 0.12, "0 to 1.5 eV": 0.46}, "shares_at_the_fermi_level_percent": {"Hf 5d": 69, "Os 5d": 14, "H 1s": 1, "the rest": 16}, "states_at_the_fermi_level_per_eV_per_atom_of_its_element": {"Hf 5d": 0.21, "Os 5d": 0.083, "H 1s": 0.002}}, "ground_state": {"method": "r²SCAN", "program": "our DFT code", "energy_above_hull_meV_per_atom": 0, "magnetic_order": "none"}, "notes_on_the_results": {"notes": ["Within 1.5 eV of the Fermi level the density of states, per eV and atom and averaged over about 0.1 eV, is highest (1.09) at +1.35 eV. Within 1.5 eV of the Fermi level it is lowest (0.11) at +0.05 eV."]}, "run_times": {"this_property": ["Our DFT code, r²SCAN single point with density of states (5 atoms, 12×12×12 k-mesh, 21×21×21 k-mesh for the density of states): 15 s on 16 vCPUs (Intel Xeon)."]}}